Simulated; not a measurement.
{"formula": "Mg4Se3S", "space_group": "Pmn2_1", "property": "electric field gradients and quadrupole couplings", "method": {"name": "r²SCAN+rVV10", "program": "dft", "known_error": "In our tests on 74 crystals, 83 quadrupole couplings of various elements lay typically 10% from the measured ones, and within 25% four times in five, though small ones can be far off."}, "notes": ["The gradients are for atoms at rest. Vzz is the tensor's principal value of largest size. A coupling is the size of eQVzz/h, for the isotope's tabulated quadrupole moment Q (Stone, IAEA, INDC(NDS)-0833, 2021). A site's number counts its element's sites in the structure's order.", "The remaining notes are on the crystal's structure and ground state.", "The gap in r²SCAN+rVV10 is typically 20 to 30% too narrow, by our tests."], "caution": "Some of these results are doubtful; see the notes after them.", "values": {"sites": {"Mg1": {"Vzz_1e21_V_per_m2": -0.34, "asymmetry": 0.38, "Vzz_axis": "towards a neighbouring S", "isotope": "25Mg", "quadrupole_coupling_size_MHz": 1.65, "highest_NQR_line_MHz": 0.481}, "Mg2": {"Vzz_1e21_V_per_m2": -0.22, "asymmetry": 0.38, "Vzz_axis": "along c (towards a neighbouring S)", "isotope": "25Mg", "quadrupole_coupling_size_MHz": 1.06, "highest_NQR_line_MHz": 0.309}, "Mg3": {"Vzz_1e21_V_per_m2": -0.32, "asymmetry": 0.62, "Vzz_axis": "towards a neighbouring S", "isotope": "25Mg", "quadrupole_coupling_size_MHz": 1.53, "highest_NQR_line_MHz": 0.43}, "Se1": {"Vzz_1e21_V_per_m2": 1.18, "asymmetry": 0.76}, "Se2": {"Vzz_1e21_V_per_m2": -0.75, "asymmetry": 0.9}, "S": {"Vzz_1e21_V_per_m2": -0.29, "asymmetry": 0.76, "isotope": "33S", "quadrupole_coupling_size_MHz": 0.486, "highest_NQR_line_MHz": 0.265}}}, "structure": {"cell": {"a": 8.321, "b": 7.206, "c": 6.701}, "sites": [["Mg", "2a", 0, 0.1542, 0], ["Mg", "2a", 0, 0.8302, 0.4825], ["Mg", "4b", 0.243, 0.6711, 0.0005], ["Se", "2a", 0, 0.1629, 0.6163], ["Se", "4b", 0.2492, 0.3322, 0.1168], ["S", "2a", 0, 0.8315, 0.1164]], "relaxed_in": "r²SCAN+rVV10", "starting_structure": "a calculated one from the Alexandria database"}, "ground_state": {"method": "r²SCAN+rVV10", "program": "dft", "energy_above_hull_meV_per_atom": 29, "magnetic_order": "none"}, "notes_on_the_results": {"notes": ["Where the asymmetry is near 1, Vzz's sign and axis say little.", "The remaining notes are on the crystal's structure and ground state.", "Learned potentials relaxed some other structures of this formula and put them higher, and DFT didn't calculate them, so one may still be lower."]}, "run_times": {"this_property": ["r²SCAN+rVV10 single point with electric field gradients (16 atoms, 96 k-points): 22 s on 4 vCPUs (AMD EPYC)."]}}